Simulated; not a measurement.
{"formula": "Ba2PdGe3", "space_group": "Fmmm", "property": "Bader charges", "method": {"name": "r²SCAN, with Bader's analysis of the density", "program": "our DFT code", "known_error": "In our tests on over 100 crystals, our DFT code's and VASP's mean charges of an element differed by 0.01 e in the median, and by about 0.3 e at most, in perchlorates, where our DFT code's match a calculation with all the electrons."}, "notes": ["A Bader charge is not an oxidation state: in a salt it's usually smaller, and in an alloy it also counts how the atoms share the space.", "Our own script averages the atoms' charges, and gives any maximum of the density on a bond between two like atoms of a non-metal or metalloid to those atoms.", "Electrons between the atoms, as in an electride, count as an atom's unless the density has a maximum there."], "values": {"mean_charges_e": {"Ba": 1.27, "Pd": -0.77, "Ge": -0.59}, "mean_basin_volumes_Å3": {"Ba": 27.9, "Pd": 26.8, "Ge": 26.8}}, "structure": {"cell": {"a": 8.744, "b": 9.852, "c": 15.15}, "sites": [["Ba", "8f", 0.25, 0.25, 0.25], ["Ba", "8h", 0, 0.2457, 0], ["Pd", "8i", 0, 0, 0.1672], ["Ge", "8i", 0, 0, 0.3333], ["Ge", "16n", 0.2505, 0, 0.0835]], "relaxed_in": "r²SCAN", "starting_structure": "a calculated one from the Alexandria database"}, "ground_state": {"method": "r²SCAN", "program": "our DFT code", "energy_above_hull_meV_per_atom": 0, "magnetic_order": "none"}, "run_times": {"this_property": ["Our DFT code, r²SCAN single point with Bader charges (12 atoms, 288 k-points): 9 s on 16 vCPUs (AMD EPYC)."]}}